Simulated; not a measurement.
{"formula": "Na2LaPuO6", "space_group": "P2_1/c", "property": "magnetic ground state among collinear orders", "method": {"name": "r²SCAN+U (U = 1 eV on Pu)", "program": "dft", "known_error": "Our tests don't give its error for the magnetic order of a compound of Np or Pu, and it can choose the wrong order, or give one to a crystal that really has none."}, "notes": ["The moments are spins alone, and a site's is that within a sphere whose radius is about 0.4 of its atom's shortest bond.", "A label such as O1 counts that element's sites, in the structure's order.", "The values with spin–orbit coupling rest on a further run, with no atom moved and the spins started along c. All the others leave it out. A small change in an actinide's spin doesn't show that the coupling matters little.", "The moments on plutonium are the spins alone, without the orbital moment, which opposes the spin and is usually as large or larger. The real moments on plutonium, and their order, may be quite different, or they may vanish.", "With spin–orbit coupling a gap in r²SCAN+U is usually too narrow, so it needn't be nearer the real one than the gap without."], "caution": "Some of these results are doubtful; see the notes after them.", "values": {"magnetic_order": "antiferromagnetic", "kind_of_order_is_decided_in_this_method": true, "net_moment_μB_per_formula_unit": 0.0, "site_moments_μB": {"Pu": [1.26, -1.26], "O1": [0.08, -0.08], "O2": [0.07, -0.07], "O3": [0.08, -0.08]}, "with_spin_orbit": {"sizes_of_spin_moments_μB": {"Pu": 1.15}}, "without_it_on_the_same_k_points": {"sizes_of_spin_moments_μB": {"Pu": 1.26}}, "list_of_orders": [{"order": "the ground state's order (spins opposed in all of the Pu–Pu pairs at 5.76 Å, half at 5.89 Å and none at 6.00 Å)", "energy_meV_per_magnetic_atom": -1.5}, {"order": "spins opposed in none of the Pu–Pu pairs at 5.76 Å, half at 5.89 Å and all at 6.00 Å", "energy_meV_per_magnetic_atom": -1.1}, {"order": "spins opposed in none of the Pu–Pu pairs at 5.76 Å, half at 5.89 Å and none at 6.00 Å", "energy_meV_per_magnetic_atom": -0.4}, {"order": "parallel spins", "energy_meV_per_magnetic_atom": 0}]}, "structure": {"cell": {"a": 5.765, "b": 5.999, "c": 10.139, "beta": 124.67}, "sites": [["Na", "4e", 0.2467, 0.0429, 0.7406], ["La", "2a", 0, 0, 0], ["Pu", "2d", 0.5, 0, 0.5], ["O", "4e", 0.1644, 0.0615, 0.2751], ["O", "4e", 0.2581, 0.6689, 0.0473], ["O", "4e", 0.4103, 0.2209, 0.0718]], "relaxed_in": "r²SCAN+U (U = 1 eV on Pu)", "starting_structure": "a calculated one from the Alexandria database"}, "ground_state": {"method": "r²SCAN+U", "program": "dft", "energy_above_hull_meV_per_atom": 54}, "notes_on_the_results": {"notes": ["By their coarse meshes of k-points, the list's energies can be several meV off.", "Spins are opposed in all of the Pu–Pu pairs at 5.76 Å and in half at 5.89 Å. The spins form alternating (1 0 −2) layers, 4.7 Å apart.", "This is the lowest state found from nine collinear starts. The list's distances and energies, per Pu, are from rougher runs with fewer k-points, on the structure relaxed from parallel spins. With the full k-points, and relaxed only where that promised a gain, this state lies 1.5 meV per Pu below parallel spins. Relaxing this order promised next to no gain, so its structure is the one to which the parallel start relaxed. The list leaves out further states, from +0.2 up.", "The electrons with a U may settle in several states, and this is the lowest that a search found in this cell.", "The ground state's band edges weren't searched for again with spin–orbit coupling, so its gap with that may be too wide."]}}